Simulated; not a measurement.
{"formula": "Cu2InAlS4", "space_group": "I-4", "property": "Seebeck coefficient against doping and temperature", "of": {"carriers": "holes"}, "method": {"name": "Boltzmann equation at a constant relaxation time, on r²SCAN's bands with spin–orbit coupling", "program": "The DFT code and BoltzTraP2 26.3.1", "known_error": "In our only tests with gaps over 1 eV in r²SCAN, on three oxides and TiCoSb, whose gaps reach 2.2 eV, it fell short of all 14 measured coefficients, typically by a third."}, "notes": ["BoltzTraP2 interpolated the bands from 224 k-points that symmetry leaves distinct, and misses further points near the edges by about 1 meV.", "Each mass is that of one parabolic band with as many holes and the same conductivity or Seebeck coefficient.", "The values without an axis are for grains of all orientations side by side.", "While one sign of carrier conducts, the coefficient depends on how the relaxation time changes with energy, and not on its length. The second set of values has scattering in proportion to the density of states, which in doped crystals missed measurements by more, nearly always falling short, and sometimes had the wrong sign.", "Doping only moves the Fermi level in the static crystal's bands, which is crude at 10²¹ per cm³. Phonon drag and polarons are left out, and whether the crystal can be so doped or so heated isn't calculated.", "The remaining notes are on the crystal's structure and ground state.", "r²SCAN puts Cu's and Ag's filled d levels too high, so such a compound's gap is typically 0.6 to 1.1 eV too narrow, and can close."], "caution": "Some of these results are doubtful; see the notes after them.", "structure": {"cell": {"a": 5.406, "c": 10.805}, "sites": [["Cu", "2a", 0, 0, 0], ["Cu", "2c", 0, 0.5, 0.25], ["In", "2b", 0, 0, 0.5], ["Al", "2d", 0, 0.5, 0.75], ["S", "8g", 0.2319, 0.2399, 0.8674]], "relaxed_in": "r²SCAN", "starting_structure": "a calculated one from the Materials Project"}, "values": {"net_doping_per_cm3": [1e+18, 1e+19, 1e+20, 1e+21], "seebeck_coefficient_microvolt_per_K": {"300 K": [650, 453, 266, 111], "600 K": [758, 560, 364, 179], "900 K": [742, 610, 413, 220]}, "seebeck_coefficient_with_scattering_by_density_of_states_microvolt_per_K": {"300 K": [528, 334, 167, 59], "600 K": [666, 468, 276, 110], "900 K": [-441, 492, 341, 159]}, "seebeck_coefficient_by_axis_microvolt_per_K": {"a": {"300 K": [655, 458, 269, 112], "600 K": [760, 562, 365, 179], "900 K": [734, 610, 414, 220]}, "c": {"300 K": [641, 445, 260, 110], "600 K": [756, 558, 362, 180], "900 K": [755, 609, 412, 220]}}, "conductivity_over_relaxation_time_1e18_per_ohm_m_s": {"300 K": [0.017, 0.17, 1.7, 16], "600 K": [0.015, 0.15, 1.5, 14], "900 K": [0.013, 0.12, 1.2, 11]}, "conductivity_over_relaxation_time_by_axis_1e18_per_ohm_m_s": {"a": {"300 K": [0.015, 0.15, 1.5, 15], "600 K": [0.014, 0.14, 1.4, 13], "900 K": [0.012, 0.11, 1.1, 11]}, "c": {"300 K": [0.02, 0.2, 2.0, 18], "600 K": [0.017, 0.17, 1.7, 16], "900 K": [0.015, 0.14, 1.4, 13]}}, "undoped_seebeck_coefficient_microvolt_per_K": {"900 K": -494}, "undoped_seebeck_coefficient_with_scattering_by_density_of_states_microvolt_per_K": {"900 K": -604}, "undoped_seebeck_coefficient_by_axis_microvolt_per_K": {"a": {"900 K": -513}, "c": {"900 K": -450}}, "undoped_conductivity_over_relaxation_time_1e18_per_ohm_m_s": {"900 K": 0.0082}, "undoped_conductivity_over_relaxation_time_by_axis_1e18_per_ohm_m_s": {"a": {"900 K": 0.0084}, "c": {"900 K": 0.0077}}, "undoped_carriers_of_each_sign_per_cm3": {"900 K": 6.9e+16}, "fermi_level_below_the_valence_band_top_eV": {"300 K": [-0.11, -0.05, 0.01, 0.11], "600 K": [-0.31, -0.19, -0.07, 0.08], "900 K": [-0.53, -0.35, -0.17, 0.02]}, "conductivity_mass_in_electron_masses": {"300 K": [1.7, 1.7, 1.7, 1.8], "600 K": [1.9, 1.9, 1.9, 2.1], "900 K": [2.3, 2.3, 2.3, 2.5]}, "seebeck_mass_in_electron_masses": {"300 K": [3.4, 3.4, 3.6, 4.1], "600 K": [3.9, 3.9, 3.9, 4.0], "900 K": [3.8, 3.8, 3.8, 3.8]}, "highest_power_factor_over_relaxation_time_1e10_W_per_m_K2_s": {"300 K": 20, "600 K": 44, "900 K": 56}, "doping_at_that_power_factor_per_cm3": {"300 K": 8e+20, "600 K": 1e+21, "900 K": 1e+21}, "seebeck_coefficient_at_that_power_factor_microvolt_per_K": {"300 K": 122, "600 K": 179, "900 K": 220}, "gap_of_these_bands_eV": 1.15}, "ground_state": {"method": "r²SCAN", "program": "dft", "energy_above_hull_meV_per_atom": 5, "magnetic_order": "none"}, "notes_on_the_results": {"notes": ["The undoped crystal's own electrons and holes change the coefficient by 10 μV/K or more up to 10¹⁸ per cm³ at 900 K, and the second set's often at heavier doping and lower temperature too. Those values hang on the gap, and on giving electrons and holes the same relaxation time. r²SCAN usually makes a gap too narrow. HSE06 gives these bands a gap of 2.06 eV.", "The bands have a gap of 1.15 eV, against a gap of 1.17 eV without spin–orbit coupling.", "Within 0.3 eV of their top, the valence bands have maxima at Γ (one valley), at Γ (one valley, 0.06 eV lower) and at Γ (one valley, 0.08 eV lower).", "The undoped values hang on the gap, and the coefficient above all on the assumption that electrons and holes have the same relaxation time. At 900 K they hold only for a perfect crystal, since a real one's defects can outnumber so few carriers. At 300 and 600 K the gap is too wide for the sums to give them.", "The highest power factor is sought among the dopings of 10¹⁷ to 10²¹ per cm³ that give the coefficient the carriers' own sign, and leave the Fermi level within 0.5 eV of the gap. At 600 and 900 K it is still rising at one of those limits."]}, "run_times": {"this_property": ["r²SCAN+SOC single point with band energies, 2 runs (8 atoms, 75 k-points): 47 s (bands at 39 k-points) and 1.7 min (bands at 113 k-points) on 4 vCPUs (Intel Xeon).", "r²SCAN+SOC single point with band energies (8 atoms, 75 k-points, bands at 100 k-points): 27 s on 16 vCPUs (Intel Xeon).", "BoltzTraP2, band interpolation and Boltzmann transport (8 atoms, 14 bands, 224 irreducible k-points): 6 s on 4 vCPUs (AMD EPYC).", "BoltzTraP2, band interpolation and search for valleys (8 atoms, 14 bands, 224 irreducible k-points): 3 s on 4 vCPUs (Intel Xeon).", "Together these used 18 vCPU-minutes."]}}